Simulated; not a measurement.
{"formula": "LaNiO2", "space_group": "P4/mmm", "property": "the elastic constants, and the bulk, shear and Young's moduli, in a hybrid", "method": {"name": "small strains in a hybrid, starting from the crystal as relaxed in HSEsol", "program": "dft", "run_in": "HSEsol", "in_general": "The crystal is strained slightly along each independent direction, in the hybrid that relaxed it and its own magnetic order. Each cell's atoms are relaxed on a coarse k-mesh, and r²SCAN's change of stress on a fine one corrects for that, except in a magnetic or correlated insulator, or where a strain nearly closes r²SCAN's gap. The moduli are Hill's means at 0 K. The DFT code relaxes the crystal and each strained cell's atoms, and gives the stresses. Our own scripts combine them and fit the constants.", "caveats": ["Those differ slightly, which adds to the error of any difference between the runs, and can by itself fail a check."]}, "structure": {"cell": {"a": 3.93, "c": 3.3}, "sites": [["La", "1a", 0, 0, 0], ["Ni", "1d", 0.5, 0.5, 0.5], ["O", "2e", 0, 0.5, 0.5]], "relaxed_in": "HSEsol", "starting_structure": "a calculated one from the Materials Project"}, "values": {"bulk_modulus_in_GPa": 170, "shear_modulus_in_GPa": 78, "Young's_modulus_in_GPa": 203}, "notes_on_the_results": {"notes": ["The DFT code strained the relaxed crystal in HSEsol. Its largest moment is 1.07 μB. Its stresses are corrected for a coarse k-mesh by runs of r²SCAN. r²SCAN has next to no gap there, so a second coarse mesh checks that correction.", "Elastic constants in GPa (atoms relaxed under strains of about 2%, x along a and y in the plane of a and b): C₁₁ = 354, C₁₂ = 149, C₁₃ = 68.0, C₃₃ = 284, C₄₄ = 47.2, C₆₆ = 95.9.", "A polycrystal, by Hill's mean: bulk modulus 170 GPa, shear modulus 78.2 GPa, Young's modulus 203 GPa, Poisson's ratio 0.30.", "With 250 k-points on the coarse mesh in place of 128, the bulk and shear moduli are 170 and 78.0 GPa, and single strains' stiffnesses move by up to 1%.", "Held at HSEsol's lattice and not its own, and with its atoms relaxed, r²SCAN gives a bulk modulus of 181 GPa and a shear modulus of 81.2 GPa."], "on_the_method": {"caveats": ["The DFT code strained the relaxed crystal in HSEsol. Its largest moment is 1.07 μB. Its stresses are corrected for a coarse k-mesh by runs of r²SCAN.", "With 250 k-points on the coarse mesh in place of 128, the bulk and shear moduli are 170 and 78.0 GPa, and single strains' stiffnesses move by up to 1%."]}}, "run_times": {"this_calculation": ["r²SCAN relaxation in a fixed cell for the elastic constants, 5 runs (8 atoms, 2,880 k-points, spin-polarised, 3 steps): 2.1 to 5.7 min each on 16 vCPUs, summing to 17 min.", "HSEsol relaxation in a fixed cell for the elastic constants, 5 runs (8 atoms, 128 k-points, spin-polarised): from 4.2 min (3 steps) to 9.0 min (4 steps) on 16 vCPUs (Intel Xeon), summing to 33 min.", "r²SCAN single point for the elastic constants, 9 runs (8 atoms, spin-polarised): from 15 s (128 k-points) to 41 s (250 k-points) on 4 vCPUs (Intel Xeon), summing to 4.0 min.", "r²SCAN single point for the elastic constants, 5 runs (8 atoms, 2,880 k-points, spin-polarised): 67 s to 3.3 min each on 16 vCPUs, summing to 9.0 min.", "HSEsol single point for the elastic constants, 4 runs (8 atoms, 250 k-points, spin-polarised): 4.3 to 4.8 min each on 16 vCPUs, summing to 18 min.", "Together these used 21 vCPU-hours."]}}